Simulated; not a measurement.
{"formula": "C12H9N3O2S", "space_group": "P-1", "property": "Bader charges", "method": {"name": "r²SCAN+rVV10, with Bader's analysis of the density", "program": "our DFT code", "known_error": "In our tests on over 100 crystals, our DFT code's and VASP's mean charges of an element differed by 0.01 e in the median, and by about 0.3 e at most, in perchlorates, where our DFT code's match a calculation with all the electrons."}, "notes": ["Sites are numbered by element in the order of the structure's list, and are given only where an element's atoms differ by 0.05 e or more.", "A Bader charge is not an oxidation state: in a salt it's usually smaller, and in an alloy it also counts how the atoms share the space.", "Our own script averages the atoms' charges, and gives any maximum of the density on a bond between two like atoms of a non-metal or metalloid to those atoms.", "The remaining notes are on the crystal's structure and ground state.", "In a crystal of molecules, the gap in r²SCAN+rVV10 was typically 35 to 45% narrower than by G₀W₀ in our tests."], "values": {"mean_charges_e": {"C": 0.33, "H": 0.13, "O": -1.13, "N": -0.98, "S": 0.1}, "charges_of_unlike_sites_e": {"C1": 0.53, "C2": 0.0, "C3": -0.03, "C4": 0.51, "C5": -0.02, "C6": 0.69, "C7": 1.2, "C8": -0.02, "C9": 0.58, "C10": 0.52, "C11": -0.01, "C12": -0.02, "H1": 0.1, "H2": 0.57, "H3": 0.09, "H4": 0.09, "H5": 0.07, "H6": 0.07, "H7": 0.09, "H8": 0.04, "H9": 0.06, "N1": -1.32, "N2": -0.88, "N3": -0.76}, "mean_basin_volumes_Å3": {"C": 9.4, "H": 6.0, "O": 13.1, "N": 14.5, "S": 34.1}}, "structure": {"cell": {"a": 7.618, "b": 7.932, "c": 10.105, "alpha": 89.68, "beta": 68.98, "gamma": 73.73}, "sites": [["C", "2i", 0.0151, 0.2647, 0.4387], ["C", "2i", 0.0353, 0.1951, 0.5644], ["C", "2i", 0.1126, 0.7231, 0.3039], ["C", "2i", 0.1664, 0.1889, 0.3046], ["C", "2i", 0.1996, 0.0507, 0.5544], ["C", "2i", 0.2424, 0.599, 0.8814], ["C", "2i", 0.2595, 0.3387, 0.9574], ["C", "2i", 0.2686, 0.5838, 0.302], ["C", "2i", 0.278, 0.5269, 0.4317], ["C", "2i", 0.2896, 0.2033, 0.0545], ["C", "2i", 0.3233, 0.0465, 0.2976], ["C", "2i", 0.3391, 0.9781, 0.4231], ["H", "2i", 0.1, 0.7709, 0.2058], ["H", "2i", 0.1825, 0.5249, 0.7024], ["H", "2i", 0.212, -0.0015, 0.651], ["H", "2i", 0.2761, 0.0803, 0.0164], ["H", "2i", 0.3815, 0.5152, 0.2026], ["H", "2i", 0.4009, 0.4164, 0.4319], ["H", "2i", 0.4368, 0.1827, 0.0579], ["H", "2i", 0.4376, 0.9863, 0.1964], ["H", "2i", 0.4658, 0.8671, 0.4135], ["O", "2i", 0.1426, 0.2708, 0.1915], ["O", "2i", 0.2711, 0.5009, 0.9889], ["N", "2i", 0.1414, 0.5983, 0.5573], ["N", "2i", 0.2207, 0.4882, 0.793], ["N", "2i", 0.2281, 0.3256, 0.8414], ["S", "2i", 0.2389, 0.8074, 0.8757]], "relaxed_in": "r²SCAN+rVV10", "starting_structure": "a measured one from the Crystallography Open Database"}, "ground_state": {"method": "r²SCAN+rVV10", "program": "our DFT code", "energy_above_hull_meV_per_atom": 283, "magnetic_order": "none"}, "notes_on_the_results": {"notes": ["The remaining notes are on the crystal's structure and ground state.", "Its volume ends 6% smaller than in the measured structure from which it began. The calculation leaves out thermal and zero-point expansion."]}, "run_times": {"this_property": ["Our DFT code, r²SCAN+rVV10 single point with Bader charges (54 atoms, 80 k-points): 45 s on 16 vCPUs (Intel Xeon)."]}}